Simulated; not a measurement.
{"material": "Fm-3m Ni(111) on Fm-3m Ir(111)", "family": "joints between two conductors", "design": {"substrate": "Ir", "film": "Ni", "fit": 1}, "method": "One abrupt interface between two stoichiometric slabs in vacuum, at 0 K, with the film strained to the substrate. Each crystal was relaxed beforehand in r²SCAN+rVV10 in VASP. The learned potential PET-MAD ranked its faces and endings, and with D3 chose the arrangement, and but for a ferromagnet set the film's thinning and inner displacements and each slab's far face, which DFT holds as they are. r²SCAN+rVV10 in our DFT code (PAW, 480 eV, dipole correction) relaxed up to 6 Å on each side of the interface, and the same atoms of each slab alone, for up to three pairs of endings. The values are those of the pair with the highest work of separation less what its two cuts cost in the potential.", "check_against_measurements": {"summary": "The works were compared with published values for 30 pairs. The 6 pairs of solid elements, whose values rest on estimated surface energies, were 0.27 J/m² off (root mean square), but the 24 of a metal on a carbide, nitride or boride, mostly measured as liquid drops and then raised by 28% (the median by which the solid metals' calculated surface energies exceed their liquids' measured surface tensions), were 1.3 J/m² too high on average, and their differences hardly beat predicting none (1.15 against 1.26 J/m²). The work functions of 41 faces, nearly all of elements, were 0.31 eV off, and 0.11 eV too low on average. Works between other compounds, and the distance, are unchecked. About a fifth of the library was added after this comparison: most of its magnets, ordered alloys and semimetals, every crystal of over 24 atoms, and those with Pr, Nd or a noble gas.", "properties": {"work of separation": {"bar": "missed, with an error in a change of 1.18 J/m², against a bar of 0.45 and 1.44 for predicting no change", "least_change_taken_as_resolved": "1.45 J/m²"}, "contact potential": {"bar": "missed, with an error in a change of 0.41 eV, against a bar of 0.30 and 0.82 for predicting no change", "least_change_taken_as_resolved": "0.45 eV"}}}, "warnings": ["Nothing tests whether the two crystals would react, or whether this interface could be grown. Other faces, endings or oxygen contents can give very different values."], "substrate": {"formula": "Ir", "space_group": "Fm-3m", "lattice_lengths_A": [3.833, 3.833, 3.833], "face": "(111)", "cells_in_the_ending": 1, "outer_planes_before_relaxing": "Ir, Ir at 2.2 Å", "bare_work_function_eV": 5.63}, "film": {"formula": "Ni", "space_group": "Fm-3m", "lattice_lengths_A": [3.469, 3.469, 3.469], "face": "(111)", "cells_in_the_ending": 1, "outer_planes_before_relaxing": "Ni, Ni at 2.0 Å", "bare_work_function_eV": 5.18}, "fit": "4 cells of Ni(111) on 3 of Ir(111), with [1-10] along [1-21], in 19.1 Å² and 42 atoms; the film is strained by −4.3% and −4.3% in the plane and +4.8% along its normal", "values": {"work_of_separation_J_per_m2": 4.78, "shortest_distance_across_A": 2.41, "contact_potential_eV": -0.45}, "standard_errors": {}, "definitions": {"work_of_separation_J_per_m2": "The energy to part the interface into two relaxed slabs, with the film still strained.", "shortest_distance_across_A": "The shortest distance between an atom of the substrate and one of the film.", "contact_potential_eV": "The film's work function less the substrate's, on the bare faces that join."}, "search": ["the learned potential PET-MAD, with D3's dispersion, relaxed 32 placings, and has a work of separation of 5.20 J/m² for this one", "in the search, ferromagnetic Ni kept its bulk's structure throughout"], "other_endings": [], "bonding": "shortest distance across 2.41 Å (Ni–Ir, the film's atom first); contacts within 1.17 times their covalent radii and 0.7 Å of both atoms' shortest: Ni–Ir 36.7 per nm² at 2.41–2.58 Å", "structure": {"cell_A": [[0.0, 4.694, 0.0], [-4.065, -2.347, 0.0], [0.0, 0.0, 38.4]], "symbols": "Ir Ir Ir Ir Ir Ir Ir Ir Ir Ir Ir Ir Ir Ir Ir Ir Ir Ir Ni Ni Ni Ni Ni Ni Ni Ni Ni Ni Ni Ni Ni Ni Ni Ni Ni Ni Ni Ni Ni Ni Ni Ni", "substrate_atoms": 18, "positions_from_the_learned_potential_A": [[-1.35, 0.78, 7.34], [-2.71, 1.56, 9.5], [-2.71, 0.0, 11.7], [-1.36, 0.78, 13.94], [-2.72, 1.56, 16.15], [-2.71, 0.0, 18.39], [-2.71, 3.13, 7.34], [-4.06, -0.78, 9.5], [0.0, 0.0, 11.7], [-2.71, 3.13, 13.94], [-4.05, -0.79, 16.15], [-4.06, -2.35, 18.4], [-4.06, 0.78, 7.34], [-1.35, 3.91, 9.5], [-1.36, 2.35, 11.7], [-0.0, 3.13, 13.94], [-1.36, -0.77, 16.15], [-1.36, 2.35, 18.26], [-2.03, 3.52, 31.06], [-2.7, 0.0, 28.96], [-3.38, -1.17, 26.87], [-2.03, 3.52, 24.77], [-2.7, 0.0, 22.67], [-3.38, -1.17, 20.57], [-2.03, 1.17, 31.06], [-2.7, 2.35, 28.96], [-3.38, 1.17, 26.87], [-2.03, 1.17, 24.77], [-2.7, 2.35, 22.67], [-3.38, 1.17, 20.57], [-4.06, 2.35, 31.06], [-0.67, 1.17, 28.96], [-1.35, 0.0, 26.87], [-4.06, 2.35, 24.77], [-0.67, 1.17, 22.67], [-1.35, 0.0, 20.57], [-4.06, 0.0, 31.06], [-0.67, 3.52, 28.96], [-1.35, 2.35, 26.87], [-4.06, 0.0, 24.77], [-0.67, 3.52, 22.67], [-1.35, 2.35, 20.57]], "relaxed_positions_A": [[-1.35, 0.78, 7.34], [-2.71, 1.56, 9.5], [-2.71, 0.0, 11.7], [-1.36, 0.79, 13.93], [-2.71, 1.56, 16.15], [-2.71, 0.01, 18.36], [-2.71, 3.13, 7.34], [-4.06, -0.78, 9.5], [0.0, 0.0, 11.7], [-2.72, 3.13, 13.93], [-4.06, -0.78, 16.15], [-4.07, -2.35, 18.37], [-4.06, 0.78, 7.34], [-1.35, 3.91, 9.5], [-1.36, 2.35, 11.7], [-0.01, 3.13, 13.93], [-1.36, -0.78, 16.15], [-1.36, 2.35, 18.3], [-2.02, 3.53, 30.97], [-2.7, 0.01, 28.87], [-3.38, -1.16, 26.77], [-2.03, 3.52, 24.72], [-2.71, -0.0, 22.62], [-3.38, -1.17, 20.55], [-2.02, 1.18, 30.97], [-2.7, 2.36, 28.87], [-3.38, 1.18, 26.77], [-2.03, 1.17, 24.72], [-2.71, 2.34, 22.67], [-3.39, 1.17, 20.56], [-4.05, 2.36, 30.97], [-0.67, 1.18, 28.87], [-1.34, 0.01, 26.77], [-4.06, 2.35, 24.73], [-0.67, 1.16, 22.67], [-1.35, 0.01, 20.56], [-4.05, 0.01, 30.97], [-0.67, 3.53, 28.87], [-1.34, 2.36, 26.77], [-4.06, 0.0, 24.72], [-0.67, 3.53, 22.68], [-1.35, 2.35, 20.71]], "largest_force_eV_per_A": 0.075}, "run_times": ["structure search with the learned potential PET-MAD and D3 (42 atoms): 69 s on 16 vCPUs (AMD EPYC).", "r²SCAN+rVV10 relaxation of a slab in our DFT code, 3 runs (18 to 42 atoms): 37 to 209 s each on 16 vCPUs (AMD EPYC, Intel Xeon).", "r²SCAN+rVV10 single point of a slab in our DFT code, 3 runs (18 to 42 atoms): 15 to 345 s each on 16 vCPUs (AMD EPYC)."]}